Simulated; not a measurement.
{"formula": "TlYCrBr6", "space_group": "C2", "property": "relaxed structure and formation energy", "method": {"name": "r²SCAN+U+rVV10 (U = 1 eV on Cr)", "program": "our DFT code", "known_error": "On oxides and halides with a U in our tests, it missed measured formation enthalpies by 0.03 eV per atom and volumes by 2% on average. Its competing phases and elements may have used any of our builds. Put on one zero, their energies agreed within 0.13 meV per atom in nine of ten, but about one magnetic run in fifty ended in another state."}, "notes": ["A learned potential took the relaxation's first steps, and DFT finished it. No distortion of lower symmetry was looked for, except any that an order of spins or orbitals brings, so the crystal may be unstable against one.", "The values with spin–orbit coupling rest on a further run, with no atom moved and the spins started along c. All the others leave it out. In our tests on six compounds, our DFT code and VASP differed by 0.01 eV per atom on average in the coupling's effect on the formation energy.", "The hull is built from a list of measured and predicted phases of these elements, in the same method. Most of those were relaxed by a learned potential and then loosely by DFT, which in a few left the potential's cell as it was.", "The energies of the metals with a U, and of O₂, F₂ and Cl₂, each have a shift that is fitted to measured formation enthalpies.", "A label such as Br1 counts that element's sites, in the structure's order.", "Our list of phases has no other structure of this formula, so none was compared.", "In our tests on five chlorides and bromides, the gap in r²SCAN with a U was up to 1.5 eV too narrow.", "r²SCAN+U+rVV10 can choose the wrong magnetic order, or give one to a crystal that really has none.", "With a U, an order of the d orbitals can distort a crystal far more than it really does."], "caution": "Some of these results are doubtful; see the notes after them.", "values": {"formation_energy_eV_per_atom": -1.455, "energy_above_hull_meV_per_atom": 44, "band_gap_eV": 1.4, "gap_is_direct": false, "least_direct_gap_eV": 1.42, "density_g_per_cm3": 4.53, "volume_Å3_per_atom": 33.59, "magnetic_order": "ferromagnetic", "kind_of_order_is_decided_in_this_method": false, "net_moment_μB_per_formula_unit": 4.0, "formation_energy_with_spin_orbit_eV_per_atom": -1.432, "band_gap_with_spin_orbit_eV": 1.37, "dimensions_of_bonding": 3, "is_polar": true, "nearest_neighbours_Å": {"Cr–Br": 2.56, "Y–Br": 2.74, "Tl–Br": 3.21}, "neighbours": {"Tl": "6 Br (2 at 3.21, 2 at 3.26 and 2 at 3.30 Å) [TlBr₆ octahedron, angles 85 to 99°]", "Y": "6 Br (2 at 2.74, 2 at 2.82 and 2 at 2.83 Å) [YBr₆ octahedron, angles 78 to 105°]", "Cr": "6 Br (2 at 2.56, 2 at 2.58 and 2 at 2.96 Å) [CrBr₆ octahedron, uneven bonds, angles 84 to 100°]", "Br1": "1 Cr at 2.56 Å, 1 Y at 2.83 Å and 1 Tl at 3.26 Å", "Br2": "1 Cr at 2.58 Å, 1 Y at 2.82 Å and 1 Tl at 3.30 Å", "Br3": "1 Y at 2.74 Å, 1 Cr at 2.96 Å and 1 Tl at 3.21 Å"}, "lowest_mixture_of_other_formulas": [{"formula": "Tl2YBr5", "space_group": "Pnma", "share_of_atoms": 0.444, "formation_energy_eV_per_atom": -1.586, "structure_is_by_analogy": true}, {"formula": "CrBr2", "space_group": "C2/m", "share_of_atoms": 0.333, "formation_energy_eV_per_atom": -0.964, "structure_is_from": "the Materials Project"}, {"formula": "YBr3", "space_group": "C2/m", "share_of_atoms": 0.222, "formation_energy_eV_per_atom": -2.13, "structure_is_from": "the Materials Project"}], "energy_above_that_mixture_meV_per_atom": 44}, "structure": {"cell": {"a": 7.278, "b": 11.855, "c": 7.02, "beta": 93.42}, "sites": [["Tl", "2a", 0, 0, 0], ["Y", "2b", 0, 0.3302, 0.5], ["Cr", "2b", 0, 0.6707, 0.5], ["Br", "4c", 0.1233, 0.5156, 0.7267], ["Br", "4c", 0.1784, 0.8197, 0.7042], ["Br", "4c", 0.1897, 0.1897, 0.7512]], "relaxed_in": "r²SCAN+U+rVV10 (U = 1 eV on Cr)", "before_relaxation": {"source": "a calculated one from the Alexandria database", "space_group": "P312", "cell": {"a": 7.105, "c": 7.36}, "sites": [["Tl", "1a", 0, 0, 0], ["Y", "1d", "1/3", "2/3", 0.5], ["Cr", "1f", "2/3", "1/3", 0.5], ["Br", "6l", 0.3777, 0.0151, 0.2857]]}}, "notes_on_the_results": {"notes": ["The lowest orders that were compared lie within 1 meV per magnetic atom of each other, so in this method the crystal would order only below about 10 K, if at all, unless other pairs of spins couple more strongly.", "The crystal's relaxation began in space group P312 with 9 atoms in the primitive cell, and didn't keep that symmetry.", "Through its 6 Br, Tl shares corners with 6 Y and 6 Cr. Through its 6 Br, Y shares edges with 3 Cr, and corners with 6 Tl. Through its 6 Br, Cr shares edges with 3 Y, and corners with 6 Tl.", "The formation energy is relative to hcp Tl, hcp Y (ferromagnetic in r²SCAN+rVV10, unlike the real metal; the moments lower that metal by about 40 meV per Y atom), Cr's fitted energy and solid Br₂.", "The magnetic order is undecided, since the lowest states are too close to rank with confidence.", "The gap depends on the order: in r²SCAN+U+rVV10 and on the same k-points, another state, with opposed spins and no net moment, has a gap that is 0.11 eV wider.", "Occupations of the d shells' natural orbitals, out of 1 for each spin, with U = 1 eV on Cr: Cr, majority 0.99 × 3, 0.98, 0.31 and minority 0.17, 0.08, 0.05, 0.03 × 2.", "The electrons with a U may settle in several states, and this is the lowest that a search found in this cell. The orbitals with a U have less symmetry than the starting structure, and the atoms were free to follow.", "The band gap is indirect, from a point near k = (0.21, 0.04, −0.37) to a point near k = (0.28, 1, −0.43). Both edges of the gap belong to the majority spin. The least direct gap within one spin lies at a point near k = (0.32, 0, −0.23). Here k is in the reciprocal axes of the conventional cell."]}, "run_times": {"relaxation_and_ground_state": ["The learned potential PET-OMat, first guess at the structure, which DFT may not use (9 atoms): 9 s on 4 vCPUs (AMD EPYC).", "Our DFT code, r²SCAN+U+rVV10 single point (9 atoms, 48 k-points, spin-polarised): 85 s on 4 vCPUs (Intel Xeon).", "Our DFT code, r²SCAN+U+rVV10 search for the lowest filling of the orbitals, 3 runs (9 atoms, spin-polarised, light settings): from 30 s (8 k-points) to 3.2 min (2×2×2 k-mesh) on 4 vCPUs (Intel Xeon), summing to 5.2 min.", "Our DFT code, r²SCAN+U+rVV10 single point, 18 runs (spin-polarised): from 13 s (9 atoms, 16 k-points, light settings) to 43 s (18 atoms, 12 k-points, light settings) on 4 vCPUs (Intel Xeon), summing to 7.2 min.", "Our DFT code, r²SCAN+U+rVV10 single point, 2 runs (18 atoms, 12 k-points, spin-polarised, light settings): 11 to 12 s each on 16 vCPUs (Intel Xeon).", "Our DFT code, r²SCAN+U+rVV10 relaxation, 4 runs (spin-polarised): from 23 s (9 atoms, 32 k-points, 9 steps) to 31 s (9 atoms, 4×4×4 k-mesh, 8 steps) on 16 vCPUs (Intel Xeon), summing to 1.7 min.", "Our DFT code, r²SCAN+U+rVV10 single point with band energies, 3 runs (9 atoms, 128 k-points, spin-polarised): from 20 s (bands at 47 k-points) to 30 s (bands at 51 k-points) on 16 vCPUs (Intel Xeon), summing to 79 s.", "Our DFT code, r²SCAN+U+rVV10 single point with band energies (9 atoms, 3×3×3 k-mesh, bands at 17 k-points, spin-polarised): 20 s on 4 vCPUs (Intel Xeon).", "Our DFT code, r²SCAN+U+rVV10+SOC single point with band energies (9 atoms, 3×3×3 k-mesh, bands at 17 k-points): 24 s on 16 vCPUs (Intel Xeon).", "Together these used 2.0 vCPU-hours."]}}